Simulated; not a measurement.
{"formula": "Al2Si4O11", "space_group": "P-1", "property": "pair of antisites", "of": {"defect": "Al and Si on each other's sites", "charge": 0}, "method": {"name": "r²SCAN+rVV10 supercell, relaxed in a fixed cell", "program": "dft", "known_error": "It wasn't checked against measurement; in seven tests a larger cell changed it by up to 0.34 eV, and may change it by more where the two atoms aren't neighbours or leave their sites."}, "notes": ["Two nearby atoms of unlike elements, from among Al and Si, were exchanged in a supercell of 68 atoms that repeats every 10.4 Å, and all atoms were relaxed in the fixed cell.", "Only the neutral defect was calculated, though in a crystal with a gap a charged one may cost less.", "An element's sites are numbered in the order in which the structure lists them.", "The remaining notes are on the crystal's structure and ground state.", "The gap in r²SCAN+rVV10 is typically 20 to 30% too narrow, by our tests."], "values": {"energy_to_exchange_two_nearby_atoms_eV": 0.64}, "structure": {"cell": {"a": 5.182, "b": 5.189, "c": 9.364, "alpha": 85.86, "beta": 79.27, "gamma": 61.36}, "sites": [["Al", "2i", 0.1879, 0.1873, -0.0002], ["Si", "2i", 0.2324, 0.5103, 0.7021], ["Si", "2i", 0.4129, 0.137, 0.2993], ["O", "1a", 0, 0, 0], ["O", "2i", 0.0613, 0.2812, 0.3687], ["O", "2i", 0.1163, 0.4895, 0.8749], ["O", "2i", 0.3998, 0.1813, 0.6319], ["O", "2i", 0.461, 0.6432, 0.6755], ["O", "2i", 0.449, 0.0757, 0.1259]], "relaxed_in": "r²SCAN+rVV10", "starting_structure": "a measured one from the Crystallography Open Database"}, "ground_state": {"method": "r²SCAN+rVV10", "program": "dft", "energy_above_hull_meV_per_atom": 56, "magnetic_order": "none"}, "notes_on_the_results": {"notes": ["The cheapest pair is Al–Si2 (3.18 Å), whose exchange takes 0.64 eV.", "The mean distance to the atoms that were nearest to each site goes from 1.77 to 1.65 Å with Si on Al's site (3 O) and from 1.62 to 1.75 Å with Al on Si2's site (4 O).", "The crystal's gap in r²SCAN+rVV10 is 4.84 eV, and the swap leaves no level deep in it, and no free electrons or holes.", "A learned potential (PET-OMat) gave DFT its first guesses, and found no other low minimum by pushing the atoms around this pair, leaving aside any in which it goes back. Also relaxed: Al–Si1 (3.18 Å), 0.09 eV higher."]}, "run_times": {"this_property": ["The learned potential PET-OMat, relaxations of a supercell with an antisite pair (68 atoms, 2 defect positions): 1.8 min on 16 vCPUs (Intel Xeon).", "r²SCAN+rVV10 relaxation in a fixed cell, 3 runs (68 atoms, 8 k-points, 5 steps): 21 to 23 s each on 16 vCPUs (AMD EPYC), summing to 66 s.", "r²SCAN+rVV10 single point, 7 runs (68 atoms): from 25 s (8 k-points, spin-polarised) to 36 s (3×3×3 k-mesh) on 16 vCPUs (AMD EPYC), summing to 3.5 min.", "r²SCAN+rVV10 single point, 2 runs (17 atoms): 6 s (32 k-points) and 8 s (108 k-points) on 4 vCPUs.", "Together these used 1.7 vCPU-hours.", "Its runs, timed or not, include those on the perfect crystal."]}}